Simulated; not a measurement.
{"formula": "Ba2NiAgZn6", "space_group": "Fm-3m", "property": "plasma frequency and Fermi velocity", "method": {"name": "r²SCAN", "program": "The DFT code and BoltzTraP2 26.3.1", "known_error": "In our tests on 28 metals, its plasma frequencies missed the measured ones by 13% in the median and were mostly too high, most of all in the magnets Fe and FeSn, at 1.7 and 2.6 times the measured."}, "notes": ["BoltzTraP2 interpolated the bands from 1540 irreducible k-points. The sums over the Fermi surface are at 300 K, without spin–orbit coupling. The plasma frequency is Drude's, unscreened. All electrons are taken to have one mean free path λ, which isn't calculated. Correlations that make electrons heavier are left out."], "structure": {"cell": {"a": 9.696}, "sites": [["Ba", "8c", 0.25, 0.25, 0.25], ["Ni", "4a", 0, 0, 0], ["Ag", "4b", 0.5, 0.5, 0.5], ["Zn", "24e", 0.2379, 0, 0]], "relaxed_in": "r²SCAN", "starting_structure": "a calculated one from the Alexandria database"}, "values": {"plasma_frequency_eV": 3.93, "rms_fermi_velocity_1e5_m_per_s": 4.95, "resistivity_times_mean_free_path_1e-16_ohm_m2": 17.2}, "ground_state": {"method": "r²SCAN", "program": "dft", "energy_above_hull_meV_per_atom": 117, "magnetic_order": "none"}, "notes_on_the_results": {"notes": ["On their own k-mesh, these sums have 0.55 states per eV and atom at the Fermi level."]}, "run_times": {"this_property": ["r²SCAN single point with band energies, 2 runs (10 atoms, 6×6×6 k-mesh): 14 s (bands at 20 k-points) and 20 s (bands at 45 k-points) on 4 vCPUs (Intel Xeon).", "r²SCAN single point with band energies, 9 runs (10 atoms, 6×6×6 k-mesh): from 6 s (bands at 104 k-points) to 33 s (bands at 1,540 k-points) on 16 vCPUs, summing to 3.2 min.", "BoltzTraP2, band interpolation and Boltzmann transport, 6 runs (10 atoms, 5 bands): from 9 s (20 irreducible k-points) to 59 s (1,540 irreducible k-points) on 4 vCPUs (AMD EPYC), summing to 1.9 min.", "Together these used 62 vCPU-minutes."]}}